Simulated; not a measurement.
{"film": "amorphous In–Ga–Zn oxide (In:Ga:Zn = 10:1:1)", "defect": "one added H", "series": "Added H atoms in amorphous In–Ga–Zn oxide (In:Ga:Zn = 10:1:1), from site to site", "method": "Plane-wave PAW DFT in our DFT code, at the one k-point (¼, ¼, ¼) and at the film's own fixed lattice. r²SCAN found the structures, with the middle of a smooth cutoff at 330 eV in the searches and then at 540 eV. HSE06, DD-PBE0 and HISS are single points at those structures, at 510 eV. DD-PBE0 has 1/ε∞ = 0.25 of exact exchange, by the film's calculated ε∞, and HISS is a double range-separated hybrid. An even number of electrons was relaxed without spin, and then tested for a lower magnetic state in r²SCAN, but in the hybrids only at saddles with a narrow gap. \"HSE06, relaxed\" is no single point, but has each structure converged again in HSE06. At each charge DFT relaxed starting structures about the site, and for a full shell that stayed there a learned potential proposed more. The lowest form at the site was taken, which needn't be the lowest in the cell. Where hops were searched, it then settled, step by step, into any lower minimum that it reaches with its electrons kept, either over less than 0.2 eV or, if that minimum is no hop away, by a way no higher than its lowest hop. Values are for the settled form unless they say otherwise. H was searched throughout one sphere, of radius 3.5 Å about an O, so its forms lie at different places. At +1 it's a hydroxyl. At −1 it was searched as H⁻ on metal, and separately as a hydroxyl beside two electrons that metals trap within 4.2 Å of the H, and a level takes the lower of those in each method unless it says otherwise. That second search mostly began by drawing two metals together as the O between them made way. It had no learned potential, hops or settling, so how fast its form arises is unknown, and charge 0 wasn't started from it. A formation energy has the Fermi level at the conduction edge, counts O from ½O₂ and H from ½H₂ at rest, and has Kumagai and Oba's correction for a charge's images. A level (q/q′) is the Fermi level at which those charges tie. Levels are counted from the same method's conduction edge in the perfect cell, with its atoms at rest, so a negative one is in the gap and a positive one in the band. That edge is at Γ, from a 2×2×2 mesh. Electrons that spread over more than a quarter of the atoms are the band's, and give no value. Atoms' shares and charges, lengths and harmonic wavenumbers are r²SCAN's. A free energy adds the ideal gas and three modes for each atom that comes or goes, and no other change in the film's vibrations or edges. To see whether the glass itself had relaxed, each full shell's form was undone, with any missing O put back in the best of up to 25 holes. A form one hop away wasn't, and may include such a gain. It's the end of one of the lowest few hops, and others may end lower. In, Ga and Zn count as bonded to O within 2.65, 2.35 and 2.5 Å, and to H within 2.45, 2.2 and 2.25. A bond to O is broken or made if it passes that by 0.15 Å on both sides. Coordinates are in Å from the O, the vacant site, the H or the middle of two H.", "film's_making": "The film is modelled by 7 cubic, periodic and stoichiometric cells of 177 atoms, with no surface and no hydrogen of their own. A learned potential cooled each from a melt, at 30 K/ps from 1,900 to 700 K, at no pressure. Most compositions were cooled more slowly, but those like this one then tend to crystallise. 1 more of this film's cells was dropped for beginning to crystallise. r²SCAN relaxed the cells to zero pressure, though a cube keeps a shear stress of about 1 GPa, and aged them: it put a vacancy (neutral, and +2) or a proton at each O, or a hydride beside each metal atom, relaxed, undid that and relaxed again, and kept any form that was over 0.04 eV lower with no O–O or metal–metal bond. A wider search can still find lower ones. A sputtered or ALD film isn't made so, and its structure may differ.", "known_errors": "At 34 sites r²SCAN's search was repeated with twice the effort and another seed. Of their 60 forms, 49 kept their energy within 0.05 eV. Seven came out lower, by up to 0.4 eV (about 30% of r²SCAN's gap), and four higher, by up to 0.75. Forms in five compositions were relaxed again in cells eight times as large, in r²SCAN at the lower cutoff and with no new search. Some bare vacancies then gave their electrons to the band, and fell by 0.4 to 1.5 eV (30% of r²SCAN's gap or more), so the small cell can hold forms that a film wouldn't. They were all three neutral ones whose filled level lay within 0.3 eV of the conduction edge, three of 13 from there to 0.7, and seven of nine at +1 within 0.6, but none of 13 deeper forms. With electrons kept at the defect, 39 levels moved by 0.05 eV (root mean square; 4% of that gap), and 81 formation energies by 0.06, but 20 others, in which more than five atoms move over 0.5 Å, by 0.18 (15%). At the same structures, 16 r²SCAN levels differed in VASP by 0.04 eV, and 40 formation energies by 0.07 (root mean squares; 3 and 5% of the gap). From each method's conduction edge, 29 levels lay on average 0.57 eV higher in r²SCAN than in the RPA with G₀W₀'s edge, and 0.40 higher in HSE06 (19 and 14% of G₀W₀'s gap). DD-PBE0's and HISS's differed from the RPA's by 2 and 5% of it (root mean squares), though their gaps are 17% wider. Those tests were made before the hydroxyl was searched at −1. With about twice the starts its energy stayed within 0.05 eV at 17 of 24 sites, fell at six, by up to 0.3 eV (about 25% of r²SCAN's gap), and rose at one, by 0.4. A site then also starts from the whole cell's other minima, which lowered about one in eight, by a median of 0.3 eV and up to 1.2. Others may be missed by as much. In cells eight times as large, 20 forms with two electrons trapped beside one H were relaxed again too. Five of the nine whose filled level lay over r²SCAN's conduction edge or within 0.3 eV of it gave them to the band, but none of 11 deeper ones. With their electrons kept, their levels moved by 0.05 eV (root mean square; 3% of r²SCAN's gap). With the hydroxyl, 13 r²SCAN levels differed in VASP by 0.02 eV (2% of the gap), and 11 lay on average 0.57 eV over the RPA's, HSE06's 0.36 over, DD-PBE0's 0.04 under and HISS's 0.06 over (19, 12, 1 and 2% of G₀W₀'s gap). The correction for images puts its whole charge at the H, which by a model of two point charges lowers its level by about 0.02 eV.", "lab_check": "We found no measured thermodynamic level or formation energy of this defect in an amorphous film, so those and their trends with composition are unchecked. r²SCAN and HSE06 make H a shallow donor in crystalline ZnO, In₂O₃ and β-Ga₂O₃, as H or muonium is observed to be, while DD-PBE0 and HISS put its (+1/−1) level 0.3 eV under β-Ga₂O₃'s conduction edge. In dense amorphous InGaZnO₄ each method makes the lowest H⁺ stabler than the lowest H⁻ up to the conduction edge, in all eight cells, and in HSE06 no neutral atom was stable at any of 58 sites, as measured carriers and muons imply. A hydroxyl beside two trapped electrons, which was searched after that check, is stabler than the cell's lowest H⁺ at the edge in one of them in DD-PBE0 and HISS, and in none in r²SCAN or HSE06. With no bar set, H⁻'s filled level there (at the 50 or so sites where it stood out from the valence band) was on average 27% shallower in HSE06 than a measured state that grows with H but may be OH's, and 3 to 6% deeper in HISS and DD-PBE0. Five of hydrogen's harmonic wavenumbers in crystalline ZnO and In₂O₃ were 5.3% from measured ones in r²SCAN (root mean square, with the stretches' anharmonicity taken out), which just misses our bar of 5%. HSE06's gap of amorphous InGaZnO₄ is 21% under measured ones, and DD-PBE0's and HISS's are 8 to 9% over.", "cell": {"atoms": "In60 Ga6 Zn6 O105", "side_Å": 13.31, "film's_density_g/cm³": 6.57}, "site": "cell 2, site 141, an O that was chosen at random, apart from its cell's others", "cell's_gap_eV": {"r²SCAN": 1.1, "HSE06": 2.11, "DD-PBE0": 2.8, "HISS": 3.0, "HSE06, relaxed": 2.17}, "calculated_static_permittivity_in_the_correction": 14.6, "charges": [{"charge": "+1", "starting_structures": "55, of which 13 went to another place or bonding", "hydrogen_is": "a hydroxyl", "hydrogen": [{"nearest_O_Å": 0.982, "next_O_Å": 1.83, "between_those_O_Å": 2.77, "nearest_O's_metals": "In at 2.18 Å (5 O), In at 2.19 Å (5 O)", "Bader_charge_e": 0.6}], "from_the_chosen_site_Å": 2.66, "film's_change": {"furthest_move": "O by 1.15 Å", "move_over_0.5_Å": "4 O and 1 In", "bonds_broken": "4 In–O and 1 Zn–O", "bonds_made": "2 In–O"}, "atoms_within_3.5_Å_xyz": "H 0.00 0.00 0.00; O 0.32 0.86 -0.36; O -1.15 -1.41 0.27; In -0.01 0.65 -2.50; In -0.52 2.39 0.95; O 1.96 -0.65 1.86; In -2.96 -0.10 0.00; O 0.20 -1.40 -2.71; In 0.87 -2.53 1.51; O -2.46 1.90 0.40; In -1.36 -2.34 -1.68; O 1.49 -2.79 -0.43; Ga 0.75 0.02 3.11; O -0.24 1.49 2.82; O -2.12 0.74 -2.34", "H's_wavenumbers_cm⁻¹": [3391, 1098, 753], "formation_energy_eV": {"r²SCAN": -1.75, "HSE06": -1.8, "DD-PBE0": -1.5, "HISS": -1.67, "HSE06, relaxed": -1.75}, "of_which_the_images'_correction_in_r²SCAN_eV": 0.08, "to_add_for_a_free_energy_eV": {"for its H, against 0.05 bar of H₂": {"100 °C": 0.44}}}, {"charge": "0", "searched_without": "any start from the hydroxyl beside trapped electrons, which with one electron may be a form too, and the lowest", "starting_structures": "2, of which 2 gave electrons to the conduction band", "no_form": "r²SCAN found none here, and the hybrids weren't tried."}, {"charge": "−1", "searched_as": "H⁻ on metal", "starting_structures": "45, of which 3 went to another place or bonding and 14 gave electrons to the conduction band", "hydrogen_is": "H on metal", "hydrogen": [{"nearest_O_Å": 2.596, "its_metals": "In at 1.80 Å (5 O), In at 1.83 Å (5 O)", "Bader_charge_e": -0.44}], "from_the_chosen_site_Å": 1.52, "film's_change": {"furthest_move": "O by 1.46 Å", "move_over_0.5_Å": "3 O and 1 In", "bonds_broken": "2 In–O and 1 Zn–O", "bonds_made": "1 In–O"}, "atoms_within_3.5_Å_xyz": "H 0.00 0.00 0.00; In 0.40 0.98 1.45; In -0.88 -0.97 -1.29; O 0.52 2.54 -0.06; O -0.68 1.04 -2.34; O 1.57 -0.69 2.07; O 0.66 -2.49 -0.83; O -1.85 -2.06 0.25; O -1.19 0.23 2.71; O 2.30 0.39 -1.98; In 1.10 2.14 -2.07; In 2.52 -1.77 -1.24; O -2.43 2.27 0.32; O -2.91 -0.40 -1.89", "H's_wavenumbers_cm⁻¹": [1912, 681, 444], "highest_filled_Kohn–Sham_level_with_over_8%_on_H,_where_near_or_over_the_valence_edge_eV": {"r²SCAN": -0.91, "HSE06": -1.75, "DD-PBE0": -2.43, "HISS": -2.57, "HSE06, relaxed": -1.78}, "formation_energy_eV": {"r²SCAN": 1.02, "HSE06": 0.75, "DD-PBE0": 0.44, "HISS": 0.12, "HSE06, relaxed": 0.73}, "of_which_the_images'_correction_in_r²SCAN_eV": 0.11, "to_add_for_a_free_energy_eV": {"for its H, against 0.05 bar of H₂": {"100 °C": 0.3}}}, {"charge": "−1", "searched_as": "a hydroxyl beside two trapped electrons", "starting_structures": "98, of which 59 gave electrons to the conduction band, 4 went to another place or bonding and 8 trapped their charge elsewhere in the film", "hydrogen_is": "a hydroxyl", "hydrogen": [{"nearest_O_Å": 1.008, "next_O_Å": 1.61, "between_those_O_Å": 2.61, "nearest_O's_metals": "In at 2.08 Å (5 O), In at 2.12 Å (5 O)", "Bader_charge_e": 0.62}], "trapped_electrons": {"of_the_highest_filled_level": "In with 4 O has 21% (and gains 0.68 e), In with 4 O has 14% (and gains 0.38 e)", "closest_of_those_metals": "In–In at 3.03 Å, against 3.75 in the perfect film"}, "from_the_chosen_site_Å": 2.0, "film's_change": {"furthest_move": "O by 2.79 Å", "move_over_0.5_Å": "5 O and 2 In", "bonds_broken": "9 In–O and 2 Zn–O", "bonds_made": "3 In–O"}, "atoms_within_3.5_Å_xyz": "H 0.00 0.00 0.00; O -0.50 0.61 -0.63; O 0.88 -0.83 1.06; In -1.30 2.13 0.54; O -0.13 -2.04 -1.58; In -1.71 -0.59 -1.89; In 1.69 -1.08 -1.96; In -0.92 -2.74 0.27; In 2.67 0.40 1.27; O -2.57 -1.49 -0.27; O -2.04 0.86 2.06; In 0.03 -1.05 3.04; O 3.14 0.07 -0.82; O 2.19 2.34 0.58; O 1.51 1.11 -2.73; O -0.38 3.33 -0.98", "H's_wavenumbers_cm⁻¹": [2830, 1220, 980], "trapped_electrons'_Kohn–Sham_level_eV": {"r²SCAN": -0.11, "HSE06": -0.58, "DD-PBE0": -1.23, "HISS": -1.04, "HSE06, relaxed": -0.72}, "formation_energy_eV": {"r²SCAN": 1.03, "HSE06": 0.7, "DD-PBE0": 0.41, "HISS": 0.31, "HSE06, relaxed": 0.69}, "of_which_the_images'_correction_in_r²SCAN_eV": 0.09, "relaxed_at_+1,_in_r²SCAN_at_the_lower_cutoff": {"over_the_form_given_at_+1_eV": 1.52, "film's_furthest_atom_from_its_first_place_Å": 2.79}}], "level_(+1/−1)_from_the_conduction_edge_eV": {"r²SCAN": 1.39, "HSE06": 1.25, "DD-PBE0": 0.95, "HISS": 0.89, "HSE06, relaxed": 1.22}, "that_level_with_each_form_at_−1_eV": {"searched as H⁻ on metal": {"r²SCAN": 1.39, "HSE06": 1.27, "DD-PBE0": 0.97, "HISS": 0.89, "HSE06, relaxed": 1.24}, "searched as a hydroxyl beside two trapped electrons": {"r²SCAN": 1.39, "HSE06": 1.25, "DD-PBE0": 0.95, "HISS": 0.99, "HSE06, relaxed": 1.22}}, "stable_charge_at_the_conduction_edge,_before_any_hop": {"r²SCAN": "+1", "HSE06": "+1", "DD-PBE0": "+1", "HISS": "+1", "HSE06, relaxed": "+1"}, "those_methods_agree_on_it": true, "repeats": [{"method": "Exact exchange with RPA correlation in our DFT code, on r²SCAN's orbitals, with a screening cutoff of 200 eV and at the same k-point and structures. The program warns of so coarse a mesh, but in one InGaZnO₄ cell a 2×2×2 one moved a level and two barriers by under 0.01 eV (about 1% of a barrier). The gap and the edge are G₀W₀'s, on r²SCAN, with a 2×2×2 mesh and a screening cutoff of 100 eV, and the images' correction is r²SCAN's.", "cell's_gap_eV": 2.29, "level_(+1/−1)_with_the_first_form_at_−1,_from_the_conduction_edge_eV": 0.87}], "notes": ["At charge +1, the film doesn't go back once the defect is undone, but in r²SCAN stays 0.07 eV over where it began.", "In the first form at −1, the film doesn't go back once the defect is undone, but in r²SCAN stays 0.07 eV over where it began.", "In the second form at −1, in r²SCAN, the highest filled level lies over the conduction edge or within 0.3 eV of it, so in a larger cell the band may take its electrons.", "In the second form at −1, a start whose charge was trapped further off, and so doesn't count as this defect's, lay 0.4 eV lower in the search.", "In the second form at −1, the film doesn't go back once the defect is undone, but in r²SCAN stays 0.18 eV over where it began."], "note_on_the_runs": "A run of rough relaxations has up to four, with the time of all and the steps of the longest.", "run_times": ["rough r²SCAN relaxations of a search, in our DFT code, 31 runs (177 to 178 atoms): 32 to 829 s each on 8 vCPUs (AMD EPYC).", "relaxations with a learned potential, and not DFT, 2 runs (178 atoms): 6 to 8 s each on one shared H100.", "r²SCAN relaxation and single point, in our DFT code, 7 runs (177 to 178 atoms): 191 to 400 s each on 8 vCPUs (AMD EPYC, Intel Xeon).", "single points in HSE06, DD-PBE0, HISS, with the search for lower states, in our DFT code, 3 runs (177 to 178 atoms): 39 to 41 s each on one H200.", "HSE06 relaxation and single point, in our DFT code, 3 runs (177 to 178 atoms): 26 to 41 s each on one H200.", "r²SCAN force constants by finite differences, in our DFT code, 3 runs (178 atoms): 275 to 746 s each on 8 vCPUs (AMD EPYC).", "the molecule H₂ in each method, in our DFT code (2 atoms): 65 s on one H200.", "rough r²SCAN relaxations of a search, in our DFT code, 27 runs (177 to 178 atoms): 139 to 2,213 s each on 4 vCPUs (AMD EPYC, Intel Xeon).", "single points in HSE06, DD-PBE0, HISS, with the search for lower states, in our DFT code (178 atoms): 3,399 s on 16 vCPUs (Intel Xeon).", "HSE06 relaxation and single point, in our DFT code (178 atoms): 2,266 s on 16 vCPUs (Intel Xeon).", "single point with r²SCAN, then GW, in our DFT code (177 atoms): 41 s on one H200.", "single point with r²SCAN, then the RPA, in our DFT code, 2 runs (178 atoms): 105 to 110 s each on one H200.", "single points in r²SCAN, HSE06, DD-PBE0, HISS, with the search for lower states, in our DFT code (177 atoms): 156 s on one H200.", "single points in HSE06, with the search for lower states, in our DFT code (177 atoms): 43 s on one H200."]}